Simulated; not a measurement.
{"formula": "La2O3", "space_group": "Ia-3", "property": "point defect", "of": {"defect": "La vacancy", "site": ["La", "8a", 0, 0, 0]}, "method": {"name": "r²SCAN supercell at one k-point, searched from several starting structures in PBEsol, corrected for its size, and set against HSE06's band edges", "program": "VASP 6.6.1, with our DFT code for the band edges and the permittivity, and pydefect 0.10.1 for the correction", "known_error": "This sort of defect wasn't checked systematically, but donors' levels deeper than 0.1 eV were 0.4 eV from measured ones on average, and anion vacancies' 0.6 eV; formation energies were 0.5 eV off for Schottky and Frenkel pairs, nearly all in halides, and a like calculation of neutral oxygen vacancies was 0.8 eV off."}, "notes": ["Only the nearest neighbours are listed, so longer bonds may be left out. An element's sites are numbered in the order in which the structure lists them.", "The remaining notes are on the crystal's structure and ground state.", "The gap in r²SCAN is typically 20 to 30% too narrow, by our tests."], "caution": "Some of these results are doubtful; see the notes after them.", "structure": {"cell": {"a": 11.379}, "sites": [["La", "8a", 0, 0, 0], ["La", "24d", 0.2789, 0, 0.25], ["O", "48e", 0.102, 0.1393, 0.6285]], "relaxed_in": "r²SCAN", "starting_structure": "a calculated one from the Materials Project"}, "values": {"stable_charges": null, "transition_levels": null, "formation_energy_with_fermi_level_at_valence_band_top_eV": null, "formation_energy_with_fermi_level_in_mid_gap_eV": null}, "ground_state": {"method": "r²SCAN", "program": "our DFT code", "energy_above_hull_meV_per_atom": 0, "magnetic_order": "none"}, "notes_on_the_results": {"notes": ["Charges from +3 to −3 were calculated, in a supercell of 80 atoms whose images lie 11.4 Å apart. There, at one mean-value k-point, away from Γ, VASP relaxed 100 defect structures with PBEsol, and then, with r²SCAN, the best at each charge that the defect held. A relaxation stops, often at its first step in the second functional, once it is predicted to gain under 4 meV more in the first or 8 meV in the second, and that gain is counted. One that runs out of steps may have up to 50 meV left. The size correction (after Kumagai and Oba) uses a static permittivity of 17.3. Each of two sites of La had its own search through the charges. The numbers here are for the site La1, on which the defect costs least in PBEsol at a charge of −3.", "The band edges are HSE06's, by our DFT code, 4.9 eV apart. Aligned by the mean electrostatic potential, HSE06's valence-band top lies 0.67 eV below r²SCAN's, and its conduction-band bottom 0.35 eV above r²SCAN's, whose gap is 3.90 eV with the supercell's settings. Unless it is said below, a deep level stays put while those edges move, so its depth changes by that edge's shift.", "The defect's levels aren't settled, since at a charge of +3 a run didn't finish or didn't settle.", "The study goes on without counting those runs of the defect, so none of the numbers below is settled. That leaves no calculated state at a charge of +3, though one there may be stable. It may lie far lower, so any formation energy below may be far too high, and any charge beyond those that were calculated is a guess. As the Fermi level rises through the gap, the defect's charge goes from +2 to +1, then 0, then −2, then −3. (+2/+1) lies 0.78 eV above the valence-band top and 4.14 eV below the conduction-band bottom. (+1/0) lies 0.93 eV above the valence-band top and 3.99 eV below the conduction-band bottom. (0/−2) lies 1.25 eV above the valence-band top and 3.68 eV below the conduction-band bottom. It takes more than one electron at once (negative U), and there the charge −1 lies 0.18 eV higher. (−2/−3) lies 1.37 eV above the valence-band top and 3.55 eV below the conduction-band bottom: its hole traps itself on a single O (one with 3 La neighbours). That comes from the closed shell's own orbital, counted from the band edge, which avoids the self-interaction that spreads such a carrier. This level moves with that edge, so HSE06's shift is no part of its depth.", "At a charge of −3, its 6 nearest O (at first 2.45 Å away) move about 0.4 Å outwards. At a charge of 0, with one unpaired electron and 91% of the atoms' spin on two O, one O atom nearby moves 1.4 Å towards the site, and then has 1 O at 1.36 Å. At a charge of +1, one O atom nearby moves 1.7 Å towards the site, and then has 2 O at 1.48 Å. At a charge of +2, with one unpaired electron and 91% of the atoms' spin on three O, one O atom nearby moves 1.8 Å towards the site, and then has 2 O at 1.35 to 1.38 Å, while one other O atom moves 1.0 Å towards the site. At a charge of −2 the defect has the trapped hole. 80% of its orbital is on one O. The O's 3 bonds to La, of 2.28 to 2.42 Å, lengthen by between 0.15 and 0.18 Å. The O moves 0.20 Å relative to those neighbours.", "Formation energy, not settled: 2.04 eV with the Fermi level in mid-gap (3.84 eV at the valence-band top and −5.35 eV at the conduction-band bottom), under the conditions of growth that favour the defect most, with a chemical potential, counted from the element at 0 K, of −7.55 eV for La, in equilibrium with O₂ gas at 1000 K and 1 bar. Under the conditions that favour it least, it costs 7.55 eV more. Where the energy is below zero, the defect would form until it had moved the Fermi level.", "At a charge of 0 the defect can capture an electron from the conduction-band bottom, which frees 3.50 eV. Its luminescence isn't settled, since its levels aren't, so these numbers are only for information. The atoms then move, by 4.6 amu^½ Å in mass-weighted distance, and give 1.50 eV to phonons, so the emission peaks at 2.00 eV. Of that relaxation, 0.31 eV is the correction for the cell's size, mostly for the ions' polarisation beyond it. The motion and its forces are only those within the cell. By the forces that set off that motion, the phonons' mean energy is 71 meV, and so the Huang–Rhys factor is 21. That makes the band 0.77 eV wide at half its height in the cold, and 0.82 eV at 300 K. The two states' parabolas cross 0.67 eV up, which is the classical barrier to capture without light. Any error in HSE06's gap passes into these energies. This capture is at the level (0/−1), 1.42 eV above the valence-band top and 3.50 eV below the conduction-band bottom. That isn't among the levels above, since the state at a charge of −1 misses being stable by 0.18 eV where it comes nearest. In that state, one O atom nearby moves 1.8 Å, and then has 1 O at 1.50 Å.", "At a charge of +3 at least one starting structure didn't settle, or rearranged the whole cell, and is left out. At a charge of −1 or above, the vacancy's holes can bond the anions around it in many ways. So further starting structures brought those anions together, or moved one towards the empty site. The most promising new structures, if any, were also relaxed in r²SCAN, and count where it finds them clearly lower. A still lower one isn't ruled out. Much of the conduction-band bottom lies on La, whose 4f levels r²SCAN misplaces, so the defect's levels are less sure than usual.", "The levels on the other site are only for information, and are from r²SCAN's energies, counted from HSE06's valence-band top. On La2 it costs 0.13 eV more in mid-gap, and has (+3/0) at 0.49 eV; (0/−3) at 1.48 eV.", "These further numbers aren't settled. A state at a charge of +3 isn't counted, since the atoms hadn't come to rest. If it is counted, then by r²SCAN's own states, at +3, +2, +1, 0, −1, −2 and −3, without the trapped one, the uncounted state at a charge of +3 misses being stable by 0.21 eV. When the steps in r²SCAN ran out, the energy had fallen by 0.93 eV.", "Another form of this crystal is 3 meV per atom lower, so this one may be unstable to a distortion that this supercell can't hold."]}, "run_times": {"this_property": ["Our DFT code, r²SCAN single point (40 atoms, 3×3×3 k-mesh): 14 s on 4 vCPUs (AMD EPYC).", "Our DFT code, HSE06 single point with band energies (40 atoms, 2×2×2 k-mesh, bands at 2 k-points): 3.7 min on 16 vCPUs (AMD EPYC).", "Our DFT code, r²SCAN single point with band energies (40 atoms, 3×3×3 k-mesh, bands at 4 k-points): 11 s on 16 vCPUs (AMD EPYC).", "Our DFT code, r²SCAN DFPT Γ-point phonons, permittivity and Born charges with their ground state (40 atoms, 3×3×3 k-mesh, further k-points of its own for the field's response): 2.3 min on 16 vCPUs (AMD EPYC).", "pydefect, finite-size charge corrections, 119 runs: 1 to 6 s each on 4 vCPUs, summing to 5.5 min.", "Its runs, timed or not, include those on the perfect crystal, and any on an element, but not those behind its hull of competing phases."]}}